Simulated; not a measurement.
{"formula": "C11H14Cl3NO6", "space_group": "P2_1", "property": "Bader charges", "method": {"name": "r²SCAN+rVV10, with Bader's analysis of the density", "program": "our DFT code", "known_error": "In our tests on over 100 crystals, our DFT code's and VASP's mean charges of an element differed by 0.01 e in the median, and by about 0.3 e at most, in perchlorates, where our DFT code's match a calculation with all the electrons."}, "notes": ["Sites are numbered by element in the order of the structure's list, and are given only where an element's atoms differ by 0.05 e or more.", "A Bader charge is not an oxidation state: in a salt it's usually smaller, and in an alloy it also counts how the atoms share the space.", "Our own script averages the atoms' charges, and gives any maximum of the density on a bond between two like atoms of a non-metal or metalloid to those atoms.", "The remaining notes are on the crystal's structure and ground state.", "In a crystal of molecules, the gap in r²SCAN+rVV10 was typically 35 to 45% narrower than by G₀W₀ in our tests."], "values": {"mean_charges_e": {"C": 0.65, "H": 0.1, "O": -1.16, "N": -1.18, "Cl": -0.14}, "charges_of_unlike_sites_e": {"C1": 0.4, "C2": 1.42, "C3": -0.01, "C4": 0.46, "C5": 0.43, "C6": 0.34, "C7": 0.4, "C8": 0.48, "C9": 0.58, "C10": 1.68, "C11": 1.02, "H1": 0.03, "H2": 0.03, "H3": 0.05, "H4": 0.08, "H5": 0.05, "H6": 0.06, "H7": 0.04, "H8": 0.04, "H9": 0.05, "H10": 0.05, "H11": 0.11, "H12": 0.04, "H13": 0.09, "H14": 0.62, "O1": -1.11, "O2": -1.15, "O3": -1.13, "O4": -1.19, "O5": -1.24, "O6": -1.13}, "mean_basin_volumes_Å3": {"C": 6.7, "H": 6.1, "O": 14.1, "N": 16.7, "Cl": 28.8}}, "structure": {"cell": {"a": 8.864, "b": 5.994, "c": 13.52, "beta": 98.94}, "sites": [["C", "2a", 0.0398, 0, 0.2651], ["C", "2a", 0.1401, 0.0712, 0.1896], ["C", "2a", 0.2152, 0.0232, 0.962], ["C", "2a", 0.2508, 0.5575, 0.534], ["C", "2a", 0.2491, 0.3234, 0.1028], ["C", "2a", 0.2788, 0.0845, 0.069], ["C", "2a", 0.4064, 0.4162, 0.149], ["C", "2a", 0.4176, 0.0807, 0.7065], ["C", "2a", 0.4245, 0.4809, 0.2588], ["C", "2a", 0.4523, 0.0606, 0.0911], ["C", "2a", 0.4674, 0.3258, 0.5783], ["H", "2a", 0.091, 0.0402, 0.9496], ["H", "2a", 0.1623, 0.4389, 0.547], ["H", "2a", 0.2135, 0.7264, 0.5476], ["H", "2a", 0.193, 0.4332, 0.0442], ["H", "2a", 0.2447, 0.851, 0.9479], ["H", "2a", 0.2621, 0.132, 0.9097], ["H", "2a", 0.2722, 0.542, 0.4568], ["H", "2a", 0.3291, 0.9596, 0.7168], ["H", "2a", 0.3365, 0.6062, 0.2645], ["H", "2a", 0.4003, 0.2304, 0.75], ["H", "2a", 0.4366, 0.5556, 0.1041], ["H", "2a", 0.4176, 0.8429, 0.3789], ["H", "2a", 0.4709, 0.3202, 0.4981], ["H", "2a", 0.4903, 0.2155, 0.3406], ["O", "2a", 0.1434, 0.292, 0.1736], ["O", "2a", 0.388, 0.518, 0.6019], ["O", "2a", 0.396, 0.1288, 0.6019], ["O", "2a", 0.3956, 0.2972, 0.3178], ["O", "2a", 0.4731, 0.4034, 0.9292], ["O", "2a", 0.484, 0.739, 0.8607], ["N", "2a", 0.2112, 0.9396, 0.1392], ["Cl", "2a", 0.0426, 0.7077, 0.2806], ["Cl", "2a", 0.1027, 0.1306, 0.3819], ["Cl", "2a", 0.1512, 0.5854, 0.7821]], "relaxed_in": "r²SCAN+rVV10", "starting_structure": "a measured one from the Crystallography Open Database"}, "ground_state": {"method": "r²SCAN+rVV10", "program": "our DFT code", "energy_above_hull_meV_per_atom": 318, "magnetic_order": "none"}, "notes_on_the_results": {"notes": ["The basins leave out 2% of the cell, where the density is under 0.001 electrons per bohr³."]}, "run_times": {"this_property": ["Our DFT code, r²SCAN+rVV10 single point with Bader charges (70 atoms, 60 k-points): 43 s on 16 vCPUs (AMD EPYC)."]}}